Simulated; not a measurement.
{"formula": "Sr2UP3", "space_group": "C2/m", "property": "relaxed structure and formation energy", "method": {"name": "r²SCAN+rVV10", "program": "dft", "known_error": "On compounds of Pa to Cm in our tests, with or without rVV10, it missed over 50 measured formation enthalpies by 0.07 to 0.08 eV per atom and 147 volumes by 2.2% on average. Its competing phases and elements may have used any of our builds. Put on one zero, their energies agreed within 0.13 meV per atom in nine of ten, but about one magnetic run in fifty ended in another state."}, "notes": ["A learned potential took the relaxation's first steps, and DFT finished it. No distortion of lower symmetry was looked for, except any that an order of spins or orbitals brings, so the crystal may be unstable against one.", "The values with spin–orbit coupling rest on a further run, with no atom moved and the spins started along c. All the others leave it out. With Pa to Cm we haven't tested the coupling's effect on the formation energy against measurement, and it can differ much between functionals and between programs.", "The hull is built from a list of measured and predicted phases of these elements, in the same method. Most of those were relaxed by a learned potential and then loosely by DFT, which in a few left the potential's cell as it was.", "In our tests the cohesive energies of Th to Cm missed by up to 1 eV per atom.", "A label such as Sr1 counts that element's sites, in the structure's order.", "Our list of phases has no other structure of this formula, so none was compared.", "A partly filled 5f shell has several states in r²SCAN, and a calculation can end in one that is up to 0.1 eV per atom above the lowest, with another gap and another ranking of the magnetic orders.", "The moments on uranium are the spins alone, without the orbital moment, which opposes the spin and is usually as large or larger. The real moments on uranium, and their order, may be quite different, or they may vanish.", "Uranium has no stable isotope, so this crystal is radioactive.", "With spin–orbit coupling a gap in r²SCAN+rVV10 is usually too narrow, so it needn't be nearer the real one than the gap without.", "r²SCAN+rVV10 can choose the wrong magnetic order, or give one to a crystal that really has none."], "caution": "Some of these results are doubtful; see the notes after them.", "structure": {"cell": {"a": 7.275, "b": 12.601, "c": 7.334, "beta": 109.43}, "sites": [["Sr", "2a", 0, 0, 0], ["Sr", "2d", 0, 0.5, 0.5], ["Sr", "4g", 0, 0.3389, 0], ["U", "4h", 0, 0.1675, 0.5], ["P", "4i", 0.2122, 0, 0.7175], ["P", "8j", 0.2461, 0.1808, 0.2828]], "relaxed_in": "r²SCAN+rVV10", "before_relaxation": {"source": "a calculated one from the Alexandria database", "space_group": "C2/m", "cell": {"a": 7.29, "b": 12.627, "c": 7.351, "beta": 109.44}, "sites": [["Sr", "2a", 0, 0, 0], ["Sr", "2d", 0, 0.5, 0.5], ["Sr", "4g", 0, 0.3385, 0], ["U", "4h", 0, 0.1674, 0.5], ["P", "4i", 0.2101, 0, 0.7157], ["P", "8j", 0.2462, 0.1815, 0.2852]]}}, "values": {"formation_energy_eV_per_atom": -1.316, "energy_above_hull_meV_per_atom": 0, "cohesive_energy_eV_per_atom": 4.74, "band_gap_eV": 1.03, "gap_is_direct": false, "least_direct_gap_eV": 1.04, "density_g_per_cm3": 5.3, "volume_Å3_per_atom": 26.42, "magnetic_order": "antiferromagnetic", "kind_of_order_is_decided_in_this_method": true, "net_moment_μB_per_formula_unit": 0.0, "formation_energy_with_spin_orbit_eV_per_atom": -1.331, "band_gap_with_spin_orbit_eV": 0.8, "dimensions_of_bonding": 3, "is_polar": false, "nearest_neighbours_Å": {"U–P": 2.77, "Sr–P": 2.97}, "neighbours": {"Sr1": "6 P (2 at 2.97 and 4 at 3.20 Å) [SrP₆ octahedron, angles 82 to 98°]", "Sr2": "6 P at 3.03 Å [SrP₆ octahedron, angles 82 to 98°]", "Sr3": "6 P (2 at 3.00, 2 at 3.15 and 2 at 3.21 Å) [SrP₆ octahedron, angles 81 to 100°]", "U": "6 P (4 at 2.77 and 2 at 2.78 Å) [UP₆ octahedron, angles 81 to 94°]", "P1": "2 U at 2.78 Å and 4 Sr (1 at 2.97, 1 at 3.03 and 2 at 3.15 Å)", "P2": "2 U at 2.77 Å and 4 Sr at 3.00 to 3.21 Å"}, "lowest_mixture_of_other_formulas": [{"formula": "SrUP2", "space_group": "R-3m", "share_of_atoms": 0.667, "formation_energy_eV_per_atom": -1.315, "structure_is_from": "Alexandria"}, {"formula": "SrP", "space_group": "P-62m", "share_of_atoms": 0.333, "formation_energy_eV_per_atom": -1.258, "structure_is_from": "the Materials Project"}], "energy_above_that_mixture_meV_per_atom": -20}, "notes_on_the_results": {"notes": ["Through their 6 P, Sr1 and Sr3 each share edges with 8 Sr and 4 U, and corners with 2 Sr (Sr–P–Sr 169°) and 4 U. Through its 6 P, Sr2 shares edges with 6 Sr and 6 U, and corners with 6 Sr (Sr–P–Sr 169°). Through its 6 P, U shares edges with 9 Sr and 3 U, and corners with 6 Sr.", "The formation energy is relative to fcc Sr (ferromagnetic in r²SCAN+rVV10, unlike the real metal; the moments lower that metal by about 8 meV per Sr atom), α-U and black P (measured enthalpies usually start from red P or else from white P, which lies higher).", "The relaxed crystal is itself among the listed phases, one from Alexandria.", "The band gap is indirect, from a point near k = (0.39, 0.42, 0.31) to the zone-boundary point k = (0.5, 0.5, −0.5). At their nearest, the two edges' k-points lie 0.24 Å⁻¹ apart. The least direct gap lies at a point near k = (0.42, 0.3, −0.55). Here k is in the reciprocal axes of the conventional cell.", "At its size, the gap in r²SCAN+rVV10 is typically 20 to 40% too narrow, by our tests, and can be under half the real one."]}, "run_times": {"relaxation_and_ground_state": ["The learned potential PET-OMat, first guess at the structure, which DFT may not use (12 atoms): 9 s on 4 vCPUs (AMD EPYC).", "r²SCAN+rVV10 single point, 6 runs (12 atoms): from 10 s (36 k-points, light settings) to 30 s (36 k-points, spin-polarised) on 4 vCPUs, summing to 2.2 min.", "r²SCAN+rVV10 single point, 15 runs (spin-polarised): from 8 s (24 atoms, 20 k-points, light settings) to 26 s (12 atoms, 192 k-points) on 16 vCPUs, summing to 3.3 min.", "r²SCAN+rVV10 relaxation, 2 runs (12 atoms, spin-polarised): 1.9 min (4×4×4 k-mesh, 6 steps) and 2.0 min (63 k-points, 5 steps) on 16 vCPUs (Intel Xeon).", "r²SCAN+rVV10 single point with band energies, 4 runs (12 atoms, spin-polarised): from 11 s (3×3×3 k-mesh, bands at 13 k-points) to 39 s (5×5×5 k-mesh, bands at 79 k-points) on 16 vCPUs, summing to 91 s.", "r²SCAN+rVV10+SOC single point with band energies, 2 runs (12 atoms, 3×3×3 k-mesh): 14 s (bands at 13 k-points) and 21 s (with a search for the band edges over many further k-points) on 16 vCPUs (AMD EPYC).", "Together these used 2.6 vCPU-hours."]}}